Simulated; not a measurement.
{"formula": "YAcFe2O6", "space_group": "Cm", "property": "band gap", "method": {"name": "HSE06, without phonons or spin–orbit coupling, but for the values that name the coupling", "program": "dft", "known_error": "In our tests on 44 magnetic insulators of 3d metals, HSE06 missed the measured gap, mostly an edge of absorption, by 0.7 eV on average, and was usually too wide."}, "notes": ["Excitations within a partly filled d shell can absorb light far below this gap.", "That is with the moments along c, and is only an estimate, since a magnet's band edges may be other states in the two methods.", "Coordinates of k are in the reciprocal axes of the conventional cell.", "The remaining notes are on the crystal's structure and ground state.", "r²SCAN+U can choose the wrong magnetic order, or give one to a crystal that really has none."], "values": {"band_gap_eV": 3.59, "gap_type": "indirect, but nearly direct", "least_direct_gap_eV": 3.61, "least_direct_gap_at": "zone-boundary point k = (0.5, 0.5, −0.5)", "band_gap_with_spin_orbit_eV": 3.59, "sizes_of_the_largest_moments_within_atomic_spheres_μB": {"Fe": 3.96}}, "structure": {"cell": {"a": 7.857, "b": 7.821, "c": 5.554, "beta": 134.84}, "sites": [["Y", "2a", 0, 0, 0], ["Fe", "4b", 0.0216, 0.2504, 0.5449], ["Ac", "2a", 0.5194, 0, 0.0468], ["O", "2a", 0.0212, 0, 0.4319], ["O", "2a", 0.5653, 0, 0.6561], ["O", "4b", 0.2553, 0.1932, 0.0528], ["O", "4b", 0.2876, 0.2935, 0.5758]], "relaxed_in": "r²SCAN+U (U = 2.5 eV on Fe)", "starting_structure": "a calculated one from the Alexandria database"}, "ground_state": {"method": "r²SCAN+U", "program": "dft", "energy_above_hull_meV_per_atom": 47, "band_gap_eV": 2.64, "band_gap_with_spin_orbit_eV": 2.63, "magnetic_order": "antiferromagnetic"}, "notes_on_the_results": {"notes": ["Spin–orbit coupling doesn't change the gap in r²SCAN+U on this structure, and so is taken not to change HSE06's."]}, "run_times": {"this_property": ["HSE06 single point with band energies (10 atoms, 60 k-points, bands at 8 k-points, spin-polarised): 59 s on 16 vCPUs (Intel Xeon)."]}}